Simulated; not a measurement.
{"material": "amorphous Nb₇₂Ge₁₄Zr₁₄ oxide", "family": "optical oxide films and glasses", "design": {"base": "Nb", "second": "Ge", "second_percent": 14, "third": "Zr", "third_percent": 14, "fourth": null, "fourth_percent": 0}, "nominal_atomic_percent": {"Ge": 4.17, "Nb": 21.43, "O": 70.24, "Zr": 4.17}, "method": "One cell of this glass, which learned potentials quenched from the melt and DFT then relaxed. One cell's values scatter about the glass's. Springs kept the hot anions from pairing. So fast a quench leaves more disorder than a real glass has, and the composition may really crystallise or unmix. VASP then calculated the cells in r²SCAN+rVV10 at one k-point, without spin. A cell counts as relaxed if no force is over 0.15 eV/Å. A learned potential proposes how the ions follow a strain or a field, and directions in which it slides are pinned. That can leave one cell's modulus a fifth too high. The moduli are Voigt's averages, an upper bound. Neighbours are counted within 1.32 times the cation's usual distance to its three nearest anions, and their means are over the cations. The mean bond length averages each kind of bond's median. The formation energy is from the elements' crystals and molecules, whose runs had their own cutoff and k-meshes, with no correction. The electrons' responses are plain r²SCAN's. The spectrum is of independent electrons on a finer mesh, with the empty bands raised by HSE06's shift. Tauc's line is fitted where α is 30,000 to 200,000 per cm, and no gap is given where it ends well below the cells' lowest transitions. The index is at 633 nm, from ε∞ in a finite field, with that spectrum's dispersion.", "check_against_measurements": {"summary": "Against measurements on dense films and bulk glasses of oxides and oxynitrides, this method's mean error, and its root-mean-square error in a change, were: density 1% low and 5% (45 cases); Young's modulus 18% low and 21% (29 cases); index 1% high and 3% (34 cases); dielectric constant κ 3% low and 37% (76 cases); Tauc gap 13% low and 23% (31 cases, and 1 with no value). Over amorphous materials of all sorts, they were 1% high and 2% for 50 bond lengths, and 1% high and 13% for 53 coordination numbers. No formation energy or thermal conductivity was compared.", "properties": {"density": {"bar": "met", "least_change_taken_as_resolved": "12%"}, "Young's modulus": {"bar": "missed, with an error in a change of 21% (23% among films), against a bar of 11% and 64% for predicting no change", "least_change_taken_as_resolved": "26%"}, "refractive index": {"bar": "missed, with an error in a change of 4.1% among films, against a bar of 3.5% and 19% for predicting no change", "least_change_taken_as_resolved": "7%"}, "dielectric constant κ": {"bar": "missed, with an error in a change of 37% (45% among films), against a bar of 15% and 90% for predicting no change", "least_change_taken_as_resolved": "57%"}, "Tauc gap": {"bar": "missed, with an error in a change of 23%, against a bar of 9% and 39% for predicting no change", "least_change_taken_as_resolved": "26%"}, "mean bond length": {"bar": "missed, with an error in a change of 2.7% among films, against a bar of 2% and 22% for predicting no change", "least_change_taken_as_resolved": "4%"}, "mean coordination number": {"bar": "missed, with an error in a change of 13% (15% among films), against a bar of 10% and 69% for predicting no change", "least_change_taken_as_resolved": "17%"}}}, "atoms_in_the_cell": {"Ge": 4, "Nb": 20, "O": 68, "Zr": 5}, "density_g_per_cm3": 4.706, "youngs_modulus_gpa": 83.292, "mean_coordination": 5.69, "mean_bond_length_angstrom": 1.98, "formation_energy_ev_per_atom": -2.828, "static_dielectric_constant": 24.171, "refractive_index": 2.175, "tauc_gap_ev": 4.127, "bulk_modulus_gpa": 64.811, "shear_modulus_gpa": 32.389, "electronic_dielectric_constant": 4.501, "hse06_gap_between_levels_at_gamma_ev": 4.09, "failures": [], "structure_from_the_learned_potential": {"cubic_cell_side_angstrom": 11.01, "positions_angstrom": {"Ge": [[5.561, 2.397, 3.315], [6.395, 8.209, 9.816], [1.019, 2.571, 9.326], [10.98, 7.327, 4.965]], "Nb": [[5.605, 1.477, 0.452], [5.603, 10.598, 5.479], [4.02, 1.37, 8.059], [3.022, 9.049, 4.501], [10.645, 6.718, 1.444], [10.706, 9.849, 0.418], [7.713, 7.782, 4.654], [1.899, 4.283, 2.509], [7.808, 9.824, 1.472], [1.634, 2.372, 5.45], [7.717, 6.301, 8.223], [9.587, 1.422, 3.744], [7.107, 3.042, 9.102], [4.819, 5.277, 10.986], [10.806, 5.188, 9.286], [2.958, 8.501, 0.933], [3.39, 8.676, 8.175], [9.773, 1.629, 7.005], [9.591, 4.511, 4.625], [0.833, 10.587, 8.242]], "O": [[1.274, 5.698, 1.379], [0.821, 0.98, 6.729], [1.533, 8.021, 5.196], [2.615, 2.478, 3.861], [1.092, 8.392, 1.099], [8.165, 2.142, 7.869], [5.884, 6.693, 4.393], [6.844, 4.633, 7.878], [10.662, 5.745, 5.632], [4.389, 1.708, 2.151], [5.358, 2.687, 8.394], [9.597, 8.481, 1.291], [3.865, 4.596, 1.43], [10.536, 2.83, 5.504], [3.27, 1.696, 6.35], [3.025, 5.294, 3.691], [5.189, 9.033, 8.909], [2.911, 8.44, 10.052], [1.513, 8.971, 7.603], [7.569, 8.611, 3.036], [2.875, 10.842, 8.397], [8.932, 0.88, 5.428], [1.21, 5.653, 8.311], [6.298, 10.926, 1.309], [3.49, 6.973, 7.618], [2.596, 2.892, 8.613], [5.382, 0.319, 7.241], [8.791, 0.095, 2.753], [8.153, 3.889, 5.642], [6.976, 9.385, 5.598], [6.82, 8.592, 0.414], [2.17, 10.521, 3.971], [3.229, 10.242, 1.323], [1.883, 3.989, 6.179], [9.95, 10.998, 7.876], [0.886, 0.914, 9.735], [4.746, 9.961, 3.971], [9.333, 5.441, 1.585], [5.999, 1.285, 4.6], [3.688, 5.105, 9.607], [0.151, 9.477, 9.694], [7.888, 8.095, 8.883], [0.517, 3.827, 10.436], [0.402, 1.271, 3.691], [1.832, 2.681, 1.461], [6.773, 2.512, 2.0], [0.621, 0.087, 1.358], [8.949, 10.602, 0.179], [6.192, 6.419, 9.741], [6.37, 5.525, 1.59], [8.399, 5.971, 4.159], [7.103, 1.515, 10.289], [3.978, 9.347, 6.222], [5.569, 4.05, 3.902], [9.413, 5.674, 8.032], [10.894, 7.105, 3.245], [0.368, 4.238, 3.52], [7.235, 6.755, 6.494], [9.021, 3.161, 3.113], [10.556, 6.578, 10.442], [4.617, 4.725, 6.461], [4.379, 7.056, 0.876], [3.383, 7.91, 2.985], [8.292, 4.169, 10.237], [9.481, 8.223, 5.271], [4.332, 1.14, 10.235], [10.694, 3.023, 8.204], [5.859, 3.609, 10.848]], "Zr": [[2.225, 0.957, 2.34], [4.635, 6.079, 2.881], [3.067, 4.894, 7.643], [6.338, 4.96, 5.628], [7.735, 4.201, 1.233]]}}, "structure_relaxed_by_dft": {"cubic_cell_side_angstrom": 10.922, "positions_angstrom": {"Ge": [[5.502, 2.471, 3.308], [6.324, 8.116, 9.731], [0.831, 2.381, 9.387], [0.028, 7.279, 4.889]], "Nb": [[5.679, 1.405, 0.508], [5.617, 10.598, 5.515], [3.908, 1.242, 8.106], [3.084, 9.065, 4.48], [10.599, 6.706, 1.35], [10.65, 9.929, 0.243], [7.706, 7.772, 4.755], [1.932, 4.279, 2.507], [7.862, 9.649, 1.462], [1.604, 2.241, 5.392], [7.76, 6.144, 8.305], [9.52, 1.437, 3.689], [6.818, 3.101, 8.938], [4.708, 5.261, 10.918], [10.722, 5.068, 9.165], [2.936, 8.464, 0.941], [3.374, 8.484, 8.091], [9.535, 1.567, 6.967], [9.559, 4.467, 4.594], [0.734, 10.349, 8.071]], "O": [[1.318, 5.707, 1.35], [0.711, 0.847, 6.639], [1.589, 8.003, 5.037], [2.652, 2.536, 3.828], [1.073, 8.399, 1.017], [7.878, 2.087, 7.776], [5.881, 6.767, 4.4], [6.733, 4.608, 7.693], [10.705, 5.687, 5.548], [4.399, 1.692, 2.13], [5.015, 2.904, 8.284], [9.548, 8.49, 1.142], [3.878, 4.535, 1.521], [10.417, 2.783, 5.467], [3.187, 1.545, 6.356], [2.971, 5.364, 3.695], [5.191, 8.96, 8.75], [2.933, 8.32, 9.955], [1.51, 8.796, 7.409], [7.653, 8.58, 3.088], [2.704, 10.697, 8.431], [8.78, 0.855, 5.33], [1.282, 5.39, 8.253], [6.323, 10.8, 1.325], [3.493, 6.774, 7.622], [2.426, 2.652, 8.686], [5.383, 0.379, 7.319], [8.77, 0.129, 2.654], [8.089, 3.813, 5.58], [6.997, 9.401, 5.655], [6.745, 8.5, 0.429], [2.276, 10.599, 4.046], [3.233, 10.212, 1.27], [1.859, 3.829, 6.181], [9.718, 10.851, 7.798], [0.592, 0.693, 9.733], [4.836, 9.928, 3.979], [9.254, 5.441, 1.479], [5.927, 1.398, 4.639], [3.51, 4.984, 9.633], [0.098, 9.204, 9.487], [7.902, 7.93, 8.938], [0.282, 3.676, 10.433], [0.448, 1.305, 3.676], [1.877, 2.695, 1.393], [6.723, 2.552, 1.989], [0.633, 0.11, 1.387], [8.886, 10.598, 0.109], [6.025, 6.349, 9.65], [6.36, 5.505, 1.573], [8.356, 5.952, 4.222], [7.207, 1.744, 10.346], [4.003, 9.308, 6.217], [5.53, 4.135, 3.839], [9.435, 5.593, 7.823], [10.74, 7.12, 3.166], [0.362, 4.204, 3.455], [7.238, 6.741, 6.562], [8.966, 3.158, 3.057], [10.511, 6.512, 10.276], [4.56, 4.736, 6.281], [4.345, 7.01, 0.897], [3.413, 7.941, 2.942], [8.093, 4.458, 9.87], [9.49, 8.183, 5.33], [4.456, 1.033, 10.115], [10.503, 2.875, 8.166], [5.8, 3.658, 10.714]], "Zr": [[2.249, 0.994, 2.307], [4.642, 6.076, 2.904], [3.157, 4.596, 7.62], [6.361, 4.995, 5.593], [7.678, 4.208, 1.094]]}}, "run_times": ["melt and quench on the learned potential PET-MAD-S 1.6 (with VASP's single points, to correct its pressure), 6 runs (97 to 104 atoms): 8,528 to 11,333 s each on 4 vCPUs (AMD EPYC).", "r²SCAN+rVV10 relaxation in VASP, 6 runs (97 to 104 atoms): 852 to 2,145 s each on 16 vCPUs (AMD EPYC, Intel Xeon).", "r²SCAN response to a field in VASP, 4 runs (97 to 101 atoms): 3,506 to 5,817 s each on 16 vCPUs (AMD EPYC, Intel Xeon).", "r²SCAN response to a field in VASP (again, by damped steps, as the Born charges had missed their sum rule) (101 atoms): 7,959 s on 16 vCPUs (AMD EPYC).", "r²SCAN+rVV10 force constants in VASP, 4 runs (97 to 101 atoms): 1,032 to 1,455 s each on 16 vCPUs (AMD EPYC, Intel Xeon).", "r²SCAN+rVV10 elastic constants in VASP, 6 runs (97 to 104 atoms): 1,633 to 4,077 s each on 16 vCPUs (AMD EPYC, Intel Xeon).", "HSE06 levels in VASP, 4 runs (97 to 101 atoms): 211 to 520 s each on 16 vCPUs (AMD EPYC, Intel Xeon).", "r²SCAN optical spectrum in VASP, 4 runs (97 to 101 atoms): 535 to 1,979 s each on 16 vCPUs (AMD EPYC, Intel Xeon)."]}